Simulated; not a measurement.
{"formula": "Y2Co15Cu2", "space_group": "R-3m", "property": "plasma frequency and Fermi velocity", "method": {"name": "r²SCAN", "program": "The DFT code and BoltzTraP2 26.3.1", "known_error": "In our tests on 28 metals, its plasma frequencies missed the measured ones by 13% in the median and were mostly too high, most of all in the magnets Fe and FeSn, at 1.7 and 2.6 times the measured."}, "notes": ["BoltzTraP2 interpolated the bands from 2128 irreducible k-points. The sums over the Fermi surface are at 300 K, without spin–orbit coupling. The plasma frequency is Drude's, unscreened. All electrons are taken to have one mean free path λ, which isn't calculated. Correlations that make electrons heavier are left out.", "These are the figures of the magnetic order that is given, and can change much with that order.", "The remaining notes are on the crystal's structure and ground state.", "r²SCAN puts the magnetic metals Cr, Fe and Co too low in energy beside many of their compounds, so one that has been made can seem unstable, most of all where that element is among its competing phases.", "r²SCAN can give a metal moments that are too large, or that the real one lacks, and can choose the wrong order."], "structure": {"cell": {"a": 8.349, "c": 12.054}, "sites": [["Y", "6c", 0, 0, 0.3387], ["Co", "9d", 0.5, 0, 0.5], ["Co", "18f", 0.2882, 0, 0], ["Co", "18h", 0.1669, 0.8331, 0.4907], ["Cu", "6c", 0, 0, 0.0983]], "relaxed_in": "r²SCAN", "starting_structure": "a calculated one from the Alexandria database"}, "values": {"plasma_frequency_eV": 3.8, "rms_fermi_velocity_1e5_m_per_s": 3.32, "resistivity_times_mean_free_path_1e-16_ohm_m2": 15.9, "lowest_plasma_frequency_eV": 3.77, "highest_plasma_frequency_eV": 3.87, "resistivity_times_mean_free_path_along_best_axis_1e-16_ohm_m2": 15.7, "resistivity_times_mean_free_path_along_worst_axis_1e-16_ohm_m2": 16.3, "spin_polarisation_of_current_percent": 76}, "ground_state": {"method": "r²SCAN", "program": "dft", "energy_above_hull_meV_per_atom": 29, "magnetic_order": "ferromagnetic"}, "notes_on_the_results": {"notes": ["The plasma frequency is 3.77 eV in the ab plane and 3.87 along c, with a root mean square of 3.80.", "The resistivity times λ is 15.7 × 10⁻¹⁶ Ω m² in the ab plane and 16.3 along c, with a harmonic mean of 15.9.", "The mean plasma frequency is 3.57 eV for the majority spin and 1.31 eV for the minority spin, which add in squares. In these sums the two spins have 0.15 and 0.49 states per eV and atom, with root-mean-square velocities of 6.49 and 1.30 × 10⁵ m/s. With one relaxation time, the current's spin polarisation is 76%, in favour of the majority spin."]}, "run_times": {"this_property": ["r²SCAN single point with band energies, 25 runs (19 atoms, 400 k-points, spin-polarised): from 22 s (bands at 50 k-points) to 3.2 min (bands at 160 k-points) on 16 vCPUs, summing to 31 min.", "BoltzTraP2, band interpolation and Boltzmann transport, 5 runs (19 atoms): from 12 s (22 bands, 50 irreducible k-points) to 42 s (24 bands, 2,128 irreducible k-points) on 4 vCPUs (Intel Xeon), summing to 1.8 min.", "Together these used 8.3 vCPU-hours."]}}